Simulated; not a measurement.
{"formula": "CuVO3", "space_group": "Im-3", "property": "pair of antisites", "of": {"defect": "Cu and V on each other's sites", "charge": 0}, "method": {"name": "r²SCAN supercell, relaxed in a fixed cell", "program": "dft", "known_error": "It wasn't checked against measurement; in seven tests a larger cell changed it by up to 0.34 eV, and may change it by more where the two atoms aren't neighbours or leave their sites."}, "notes": ["Those differ slightly, which adds to the error of any difference between the runs, and can by itself fail a check.", "An element's sites are numbered in the order in which the structure lists them.", "The remaining notes are on the crystal's structure and ground state.", "A real form can lie above another if it is made at high pressure or temperature. DFT can also misrank two forms, as r²SCAN puts rutile above anatase, and hcp Co above bcc.", "r²SCAN binds monovalent Cu in oxides too weakly against divalent Cu and the metal, by about 0.1 eV for each Cu atom in our test against measurement. So it makes Cu₂O unstable against CuO and Cu, though the real one is stable.", "Without a U, r²SCAN can turn an insulating oxide or halide with moments into a metal.", "r²SCAN can give a metal moments that are too large, or that the real one lacks, and can choose the wrong order."], "caution": "The crystal's structure or ground state is in some doubt; see the notes after the results.", "values": {"energy_to_exchange_two_nearby_atoms_eV": null}, "structure": {"cell": {"a": 7.217}, "sites": [["Cu", "2a", 0, 0, 0], ["Cu", "6b", 0, 0.5, 0.5], ["V", "8c", 0.25, 0.25, 0.25], ["O", "24g", 0, 0.1847, 0.3023]], "relaxed_in": "r²SCAN", "starting_structure": "a calculated one from the Materials Project"}, "ground_state": {"method": "r²SCAN", "program": "dft", "energy_above_hull_meV_per_atom": 76, "magnetic_order": "ferrimagnetic"}, "notes_on_the_results": {"notes": ["Its energy isn't settled. Of the 15 atoms over 5.1 Å away, it moves 1 by more than the 0.5 Å that is allowed. The largest such move is Cu's 0.50 Å, so the supercell may be too small for it, or the crystal unstable. The crystal itself has a lower form, into which the defect lets it relax. With both atoms back on their own sites, the supercell of 80 atoms relaxes to 4 meV per atom under the crystal, or 0.34 eV in all. There Cu has moved furthest, by 0.50 Å, and to within 0.1 Å the space group is C2. In a metal, so small a gain may come from the sampling of k-points. In a supercell of 80 atoms that repeats every 10.2 Å, the calculation gave 0.99 eV for the exchange of Cu2–V (3.13 Å). The swap is set against the supercell relaxed without it, which lies 0.34 eV under the undistorted crystal. A lone swap's energy in this crystal may be very different, so nothing here counts as a value. A learned potential (PET-OMat) gave DFT its first guess.", "The remaining notes are on the crystal's structure and ground state.", "The crystal lies 76 meV per atom above another structure of this formula, one from the Materials Project in space group R-3."]}, "run_times": {"this_property": ["The learned potential PET-OMat, relaxations of a supercell with an antisite pair (80 atoms, 2 defect positions): 60 s on 16 vCPUs (Intel Xeon).", "r²SCAN relaxation in a fixed cell, 5 runs (80 atoms, 3×3×3 k-mesh, spin-polarised): from 3.9 min (10 steps) to 13 min (14 steps) on 16 vCPUs (AMD EPYC), summing to 52 min.", "r²SCAN single point, 11 runs (spin-polarised): from 19 s (20 atoms, 864 k-points) to 23 min (80 atoms, 6×6×6 k-mesh) on 16 vCPUs, summing to 78 min.", "r²SCAN single point (20 atoms, 108 k-points, spin-polarised): 19 s on 4 vCPUs (AMD EPYC).", "r²SCAN single point, 3 runs (80 atoms, 3×3×3 k-mesh, spin-polarised): 3.7 to 13 min each on 16 vCPUs (AMD EPYC), summing to 30 min.", "r²SCAN single point (80 atoms, 3×3×3 k-mesh, spin-polarised): 32 min on 32 vCPUs (AMD EPYC).", "r²SCAN single point, with its SCF unconverged (80 atoms, 3×3×3 k-mesh, spin-polarised): 22 min on 16 vCPUs (AMD EPYC).", "Together these used 66 vCPU-hours.", "Its runs, timed or not, include those on the perfect crystal."]}}